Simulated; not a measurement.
{"formula": "Na3Ce2SmS6", "space_group": "C2/m", "property": "magnetic ground state among collinear orders", "method": {"name": "r²SCAN", "program": "our DFT code", "known_error": "On compounds of Ce, Yb and the actinides in our tests, it told rightly whether a magnet has a net moment or is an antiferromagnet in 29 of 41, and gave moments to 30 of 43 that have no magnetic order. Its competing phases and elements may have used any of our builds. Put on one zero, their energies agreed within 0.13 meV per atom in nine of ten, but about one magnetic run in fifty ended in another state."}, "notes": ["The moments are spins alone, and a site's is that within a sphere whose radius is about 0.4 of its atom's shortest bond.", "Sm is calculated as trivalent, with its 4f electrons held in the core, so their moment and levels are left out. Its PAW file is pslibrary's, regenerated with an added f projector that was set by agreement with VASP.", "r²SCAN leaves the 4f electron of trivalent Ce at the Fermi level, which can make an insulator a metal. A partly filled 4f shell has several states in r²SCAN, and a calculation can end in one that is up to 0.1 eV per atom above the lowest. Sm's empty 4f level may really lie below the conduction band, and narrow the gap.", "Beside the open 4f shell of trivalent Ce, Eu or Yb, the gap in r²SCAN usually opens at the 4f levels, and was 4 to 8 times too narrow in our tests on five oxides.", "The moment on Ce is the spin alone, without the orbital moment, which opposes the spin and is usually larger."], "caution": "Some of these results are doubtful; see the notes after them.", "values": {"magnetic_order_without_the_4f_moments_of_Sm": "ferromagnetic", "kind_of_order_is_decided_in_this_method": false, "net_moment_without_the_4f_moments_of_Sm_μB_per_formula_unit": 2.0, "magnetisation_without_the_4f_moments_of_Sm_T": 0.079, "site_moments_without_the_4f_moments_of_Sm_μB": {"Ce": 0.99}, "list_of_orders": [{"order": "spins opposed in all of the Ce–Ce pairs at 4.13 Å and half at 7.04 Å", "energy_meV_per_magnetic_atom": 0.0}, {"order": "parallel spins", "energy_meV_per_magnetic_atom": 0}, {"order": "spins opposed in none of the Ce–Ce pairs at 4.13 Å and all at 7.04 Å", "energy_meV_per_magnetic_atom": 0.0}, {"order": "spins opposed in 1/3 of the Ce–Ce pairs at 4.13 Å and none at 7.04 Å", "energy_meV_per_magnetic_atom": 0.2}]}, "structure": {"cell": {"a": 7.161, "b": 12.404, "c": 7.039, "beta": 109.82}, "sites": [["Na", "2a", 0, 0, 0], ["Na", "4g", 0, 0.3337, 0], ["Ce", "4h", 0, 0.1667, 0.5], ["Sm", "2d", 0, 0.5, 0.5], ["S", "4i", 0.2492, 0, 0.7336], ["S", "8j", 0.2424, 0.3356, 0.7344]], "relaxed_in": "r²SCAN", "starting_structure": "a calculated one from the Alexandria database"}, "ground_state": {"method": "r²SCAN", "program": "our DFT code", "energy_above_hull_meV_per_atom": 1}, "notes_on_the_results": {"notes": ["By their coarse meshes of k-points, the list's energies can be several meV off.", "The magnetic order is undecided, since the lowest states are too close to rank with confidence. One of them has opposed spins and no net moment, and the values are for another.", "This is the lowest state found from 13 collinear starts. The list's distances and energies, per Ce, are from rougher runs with fewer k-points, on the structure relaxed from parallel spins. With the full k-points, and relaxed only where that promised a gain, the best other state lies within 0.1 meV per Ce of it. The gap depends on the order: in r²SCAN and on the same k-points, another state, with opposed spins and no net moment, has a gap that is 0.11 eV wider. The list leaves out further states, from +0.3 up."]}}